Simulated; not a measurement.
{"formula": "CrMnNi6", "space_group": "P4/mmm", "property": "magnetic ground state among collinear orders", "method": {"name": "r²SCAN", "program": "dft", "known_error": "On metals of V to Ni other than oxides and halides in our tests, it told rightly whether a magnet has a net moment or is an antiferromagnet in 82 of 96, made strong magnets' net moments 14% too large on average, and gave moments to 13 of 22 that have no magnetic order. Its competing phases and elements may have used any of our builds. Put on one zero, their energies agreed within 0.13 meV per atom in nine of ten, but about one magnetic run in fifty ended in another state."}, "notes": ["The moments are spins alone, and a site's is that within a sphere whose radius is about 0.4 of its atom's shortest bond.", "A label such as Ni1 counts that element's sites, in the structure's order.", "The polarisation is averaged over about 0.1 eV.", "Moments that are too large can reverse the polarisation's sign, as they do in iron.", "r²SCAN puts the magnetic metals Cr, Fe and Co too low in energy beside many of their compounds, so one that has been made can seem unstable, most of all where that element is among its competing phases.", "In our tests r²SCAN made most magnetic metals' net moments too large, a few by over half. A weak moment can be several times too large, and even a large one may not be real."], "caution": "Some of these results are doubtful; see the notes after them.", "structure": {"cell": {"a": 3.534, "c": 7.078}, "sites": [["Cr", "1a", 0, 0, 0], ["Mn", "1b", 0, 0, 0.5], ["Ni", "1c", 0.5, 0.5, 0], ["Ni", "1d", 0.5, 0.5, 0.5], ["Ni", "4i", 0, 0.5, 0.2474]], "relaxed_in": "r²SCAN", "starting_structure": "a calculated one from the Alexandria database"}, "values": {"magnetic_order": "ferromagnetic", "kind_of_order_is_decided_in_this_method": true, "net_moment_μB_per_formula_unit": 8.89, "magnetisation_T": 1.17, "site_moments_μB": {"Cr": 2.3, "Mn": 3.57, "Ni1": 0.44, "Ni2": 0.72, "Ni3": 0.52}, "spin_polarisation_at_fermi_level_percent": 18, "list_of_orders": [{"order": "parallel spins", "energy_meV_per_magnetic_atom": 0}, {"order": "spins opposed in none of the Cr–Cr pairs at 3.53 Å, none of the Mn–Mn pairs at 3.53 Å and half of the Cr–Mn pairs at 3.54 Å", "energy_meV_per_magnetic_atom": 18.3}, {"order": "Cr opposed to Mn (spins opposed in none of the Cr–Cr pairs at 3.53 Å, none of the Mn–Mn pairs at 3.53 Å and all of the Cr–Mn pairs at 3.54 Å)", "energy_meV_per_magnetic_atom": 35}, {"order": "spins opposed in all of the Cr–Cr pairs at 3.53 Å, all of the Mn–Mn pairs at 3.53 Å and all of the Cr–Mn pairs at 3.54 Å", "energy_meV_per_magnetic_atom": 56}]}, "ground_state": {"method": "r²SCAN", "program": "dft", "energy_above_hull_meV_per_atom": 18}, "notes_on_the_results": {"notes": ["By their coarse meshes of k-points, the list's energies can be several meV off.", "This is the lowest state found from 11 collinear starts. The list's distances and energies, per magnetic atom, are from rougher runs with fewer k-points, on the structure relaxed from parallel spins. With the two compared states relaxed and with the full k-points, the best other state lies 16.4 meV per magnetic atom higher. The list leaves out further states, from +55 up. The atoms that count as magnetic here are all of the Cr, all of the Mn and 5/6 of the Ni."]}}